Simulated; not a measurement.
{"material": "amorphous Ta₁O₂.₁₄N₀.₂₄ on monolayer WSe₂", "family": "amorphous insulators on monolayer channels", "design": {"channel": "WSe2", "host": "Ta", "guest": null, "share": 0.4, "nitrogen": 0.1}, "what": "one periodic stack of amorphous Ta₁O₂.₁₄N₀.₂₄ and monolayer WSe₂, with two interfaces", "formula": "Ta35W12H8N9O78Se24", "method": "A stack is periodic, with one perfect trigonal prismatic sheet of 12 formula units between the two faces of a film of the insulator. The film was melted and quenched alone by the learned potential PET-MAD, with every mass set to 25 u, and four hydrogens on each face, which extra anions balance (two H₂O in an oxide). Restraints kept it within 21 Å, the anions apart, and each hydrogen on an anion near its face. That potential, with D3's dispersion, laid the sheet on the film and set the stack's height. Then r²SCAN+rVV10 relaxed its atoms for up to about eight steps at Γ, and r²SCAN at one other k-point lined up the sheet and the film's middle by the potentials at their atoms. The insulator's edges are medians over 6 cells of the glass alone, which PET-MAD quenched and r²SCAN relaxed. They are from PBE0 with 1/ε∞ of exact exchange, in one snapshot of PET-MAD's zero-point and 300 K vibrations. The sheet is cut from the 2H crystal, as r²SCAN+rVV10 relaxes that. Its edges are the free sheet's in HSE06, each moved as spin–orbit coupling moves r²SCAN's. The code is our DFT code, but for the crystal, the spin–orbit shifts and the glass's ε∞, which are VASP's.", "check_against_measurements": {"summary": "This method failed its check, against 20 barriers for holes by photoemission on MoS₂ and WS₂ of one or more layers. A change of insulator was 1.31 eV off (root mean square), where 0.5 was allowed and predicting no change gives 1.28. The values were 1.0 eV off, and the worst, one each of TiO₂ and ZnO, 2.5 eV. Three changes of channel on silica were 0.95 eV off, against 0.57. Six conduction edges by internal photoemission were from 0.4 eV too low to 1.4 eV too high. These figures are from before hydrogen was tethered to the anions in the melt. The channel's gap, which the barrier for electrons subtracts, is unchecked, as are the density, the permittivity and the bonds.", "properties": {}}, "caveats": ["The barriers rest on the dipoles of the film's faces, which the potential and the assumed amount of hydrogen set, and the standard errors leave that out. The potential feels no long-range field, and nothing keeps a film unpolarised. So a stack's barriers are for the film's middle, between faces whose own can differ by 2 eV. An insulator that is grown on a sheet may meet it quite differently, and its screening of the sheet's gap isn't included.", "A stack has a gap if r²SCAN gives it over 0.3 eV at its one k-point. The others are averaged in, and the mean is unsound if they are the majority.", "By our own rule, a cell is partly crystallised if its cations' strongest Bragg peak is over half a perfect crystal's. Glassy ones have 0.15 to 0.4 of it, and some lie between.", "The hybrid's gaps of these glasses can miss those of real films by about 2 eV either way. Silica's is 9.9 eV against a measured 8.9 (Afanas'ev and Stesmans, 2000).", "The quick quench leaves defects in some films, such as molecules of water, or silicon with under four anions."], "this_stack": {"electron_barrier_ev": -0.205, "hole_barrier_ev": 3.227, "r2scan_gap_at_one_k_point_ev": 1.352}, "mean_of_all_stacks": {"electron_barrier_ev": 0.1, "hole_barrier_ev": 2.92, "percent_with_a_gap": 93.75}, "partly_crystallised": false, "strongest_bragg_peak_of_the_cations": 0.285, "closest_pair_across_without_hydrogen": {"atoms": "Se–O", "angstrom": 2.94}, "hydrogens_on_no_anion": 0, "oxygens_with_two_or_more_hydrogens": 2, "quench_ps": 14.1, "structure_from_learned_potential": {"lattice_angstrom": [[11.424, 0.0, 0.0], [-5.712, 9.894, 0.0], [0.0, 0.0, 24.815]], "sites_fractional": [["W", 0.1579, 0.6516, 0.06], ["Se", 0.8256, 0.3191, 0.9934], ["Se", 0.8252, 0.3196, 0.1273], ["W", 0.3254, 0.987, 0.0604], ["Se", 0.9919, 0.6515, 0.9928], ["Se", 0.9921, 0.6527, 0.127], ["W", 0.1586, 0.1523, 0.0611], ["Se", 0.8259, 0.819, 0.9926], ["Se", 0.8255, 0.8178, 0.126], ["W", 0.3249, 0.4865, 0.061], ["Se", 0.9934, 0.1531, 0.9935], ["Se", 0.9916, 0.1515, 0.1272], ["W", 0.4927, 0.8195, 0.0599], ["Se", 0.159, 0.4853, 0.9934], ["Se", 0.1579, 0.486, 0.1276], ["W", 0.4926, 0.3196, 0.0612], ["Se", 0.159, 0.9865, 0.9938], ["Se", 0.1578, 0.9852, 0.1276], ["W", 0.6595, 0.6517, 0.0595], ["Se", 0.325, 0.3201, 0.9955], ["Se", 0.3253, 0.3197, 0.1282], ["W", 0.8259, 0.9855, 0.06], ["Se", 0.4911, 0.6514, 0.9931], ["Se", 0.4948, 0.6535, 0.1265], ["W", 0.6587, 0.1529, 0.0606], ["Se", 0.3255, 0.8193, 0.9932], ["Se", 0.3249, 0.8197, 0.126], ["W", 0.8255, 0.4859, 0.0602], ["Se", 0.4922, 0.1537, 0.9936], ["Se", 0.492, 0.1524, 0.1278], ["W", 0.9924, 0.8186, 0.0599], ["Se", 0.6582, 0.4842, 0.9933], ["Se", 0.6601, 0.4869, 0.1276], ["W", 0.9921, 0.3192, 0.0606], ["Se", 0.6592, 0.9865, 0.9933], ["Se", 0.6595, 0.9858, 0.1271], ["O", 0.3281, 0.7657, 0.7904], ["O", 0.3533, 0.1574, 0.6917], ["O", 0.1396, 0.0439, 0.4821], ["O", 0.5879, 0.2983, 0.6724], ["O", 0.6152, 0.7281, 0.5375], ["Ta", 0.7551, 0.097, 0.5346], ["Ta", 0.2674, 0.3201, 0.3261], ["Ta", 0.582, 0.6349, 0.4715], ["O", 0.7807, 0.0531, 0.4576], ["O", 0.0935, 0.9448, 0.7072], ["N", 0.224, 0.6855, 0.3312], ["Ta", 0.171, 0.1351, 0.6824], ["O", 0.4329, 0.4316, 0.3081], ["O", 0.2798, 0.9407, 0.4781], ["O", 0.7496, 0.2524, 0.5204], ["Ta", 0.9439, 0.3763, 0.6491], ["O", 0.7034, 0.6436, 0.4185], ["O", 0.4693, 0.4356, 0.8879], ["Ta", 0.8057, 0.0619, 0.6644], ["O", 0.8975, 0.682, 0.341], ["O", 0.0305, 0.8959, 0.5625], ["O", 0.5709, 0.7976, 0.7524], ["O", 0.4185, 0.6806, 0.6484], ["Ta", 0.2103, 0.3529, 0.4594], ["O", 0.2237, 0.1547, 0.2881], ["O", 0.8917, 0.4739, 0.6935], ["O", 0.9744, 0.6725, 0.7886], ["O", 0.3746, 0.2415, 0.7905], ["O", 0.3723, 0.9321, 0.2709], ["O", 0.2481, 0.3292, 0.6656], ["O", 0.4061, 0.4955, 0.4657], ["N", 0.8674, 0.0439, 0.3427], ["O", 0.4848, 0.1742, 0.4224], ["O", 0.3177, 0.5533, 0.8647], ["Ta", 0.442, 0.182, 0.6176], ["Ta", 0.5169, 0.2361, 0.7503], ["O", 0.3589, 0.6877, 0.2344], ["O", 0.1169, 0.8468, 0.2719], ["O", 0.8526, 0.0656, 0.8008], ["Ta", 0.6313, 0.608, 0.5916], ["Ta", 0.4275, 0.8186, 0.309], ["Ta", 0.6106, 0.2414, 0.3605], ["O", 0.6772, 0.7451, 0.6435], ["Ta", 0.8688, 0.4822, 0.8181], ["O", 0.2604, 0.1328, 0.598], ["O", 0.1285, 0.4783, 0.6491], ["O", 0.4756, 0.6892, 0.3286], ["O", 0.0608, 0.5544, 0.8509], ["O", 0.9858, 0.5347, 0.2661], ["O", 0.789, 0.4836, 0.8772], ["O", 0.8316, 0.5012, 0.4786], ["O", 0.4635, 0.1751, 0.3143], ["O", 0.5617, 0.9961, 0.5012], ["O", 0.8355, 0.9384, 0.7006], ["O", 0.8818, 0.3177, 0.8131], ["N", 0.2249, 0.9705, 0.3701], ["O", 0.0117, 0.5881, 0.392], ["O", 0.7006, 0.4212, 0.3809], ["O", 0.047, 0.2044, 0.4313], ["Ta", 0.8391, 0.5952, 0.4112], ["Ta", 0.3053, 0.4975, 0.6302], ["O", 0.1009, 0.2382, 0.8422], ["O", 0.2924, 0.7035, 0.4422], ["N", 0.736, 0.5251, 0.6137], ["O", 0.1047, 0.6901, 0.5279], ["Ta", 0.1621, 0.5559, 0.3922], ["Ta", 0.0969, 0.8476, 0.5024], ["O", 0.9179, 0.0763, 0.536], ["N", 0.1297, 0.4642, 0.4702], ["O", 0.4675, 0.9179, 0.3743], ["Ta", 0.2172, 0.5809, 0.8179], ["N", 0.9817, 0.3514, 0.3582], ["O", 0.8905, 0.1992, 0.243], ["Ta", 0.7462, 0.422, 0.5446], ["Ta", 0.9243, 0.3494, 0.2868], ["O", 0.6216, 0.9874, 0.6855], ["Ta", 0.6912, 0.7482, 0.7221], ["Ta", 0.2935, 0.0852, 0.4291], ["N", 0.5138, 0.0758, 0.7689], ["N", 0.9051, 0.2252, 0.7048], ["O", 0.7434, 0.2888, 0.3], ["O", 0.165, 0.3787, 0.2767], ["Ta", 0.4698, 0.8982, 0.7468], ["Ta", 0.7965, 0.0136, 0.2702], ["O", 0.1392, 0.434, 0.7693], ["O", 0.6049, 0.9259, 0.2736], ["O", 0.0267, 0.0971, 0.6304], ["O", 0.3659, 0.8581, 0.6842], ["Ta", 0.5888, 0.9556, 0.4332], ["O", 0.1172, 0.1716, 0.7484], ["Ta", 0.9785, 0.8258, 0.7628], ["O", 0.6471, 0.5343, 0.5185], ["O", 0.9656, 0.766, 0.4512], ["Ta", 0.2002, 0.1545, 0.8247], ["O", 0.2437, 0.4441, 0.3801], ["O", 0.5775, 0.7884, 0.4381], ["Ta", 0.0554, 0.6891, 0.312], ["O", 0.6607, 0.9617, 0.5915], ["Ta", 0.4719, 0.8664, 0.6203], ["O", 0.5992, 0.5546, 0.7181], ["O", 0.6937, 0.1413, 0.3904], ["O", 0.4575, 0.4738, 0.6073], ["O", 0.2855, 0.1717, 0.8915], ["O", 0.2699, 0.5234, 0.5597], ["O", 0.193, 0.2701, 0.5272], ["O", 0.0913, 0.9657, 0.8167], ["O", 0.5556, 0.2868, 0.5616], ["Ta", 0.7354, 0.5019, 0.6948], ["Ta", 0.231, 0.6366, 0.5122], ["Ta", 0.9809, 0.2453, 0.7832], ["O", 0.3705, 0.7836, 0.5592], ["O", 0.2813, 0.2462, 0.4024], ["O", 0.8491, 0.9163, 0.2345], ["Ta", 0.0807, 0.0891, 0.5547], ["O", 0.8975, 0.4396, 0.5856], ["Ta", 0.2763, 0.0193, 0.2987], ["N", 0.6928, 0.3962, 0.7682], ["O", 0.8115, 0.806, 0.7869], ["O", 0.8508, 0.697, 0.7058], ["O", 0.4547, 0.0305, 0.6078], ["Ta", 0.8914, 0.1702, 0.3935], ["O", 0.8511, 0.1994, 0.6041], ["H", 0.2242, 0.4628, 0.2583], ["H", 0.3258, 0.7252, 0.2067], ["H", 0.4328, 0.6837, 0.2165], ["H", 0.483, 0.6085, 0.3236], ["H", 0.8346, 0.9731, 0.8025], ["H", 0.3647, 0.2645, 0.8951], ["H", 0.5515, 0.4687, 0.8675], ["H", 0.4231, 0.485, 0.8764]]}, "structure_after_r2scan": {"lattice_angstrom": [[11.424, 0.0, 0.0], [-5.712, 9.894, 0.0], [0.0, 0.0, 24.815]], "sites_fractional": [["W", 0.1512, 0.6452, 0.0608], ["Se", 0.8195, 0.3131, 0.9937], ["Se", 0.8196, 0.3146, 0.128], ["W", 0.3194, 0.982, 0.0609], ["Se", 0.9862, 0.6462, 0.993], ["Se", 0.9859, 0.6467, 0.1283], ["W", 0.1524, 0.1459, 0.0615], ["Se", 0.8201, 0.813, 0.993], ["Se", 0.8199, 0.8117, 0.1274], ["W", 0.3186, 0.4809, 0.0619], ["Se", 0.9868, 0.1466, 0.9935], ["Se", 0.9862, 0.1456, 0.1281], ["W", 0.4876, 0.8141, 0.0611], ["Se", 0.1526, 0.4793, 0.9936], ["Se", 0.1509, 0.4791, 0.129], ["W", 0.4868, 0.3142, 0.0616], ["Se", 0.1527, 0.9803, 0.9936], ["Se", 0.1524, 0.9796, 0.1289], ["W", 0.6537, 0.6458, 0.0604], ["Se", 0.3185, 0.315, 0.9959], ["Se", 0.3192, 0.3134, 0.1291], ["W", 0.8199, 0.9795, 0.0608], ["Se", 0.4855, 0.6463, 0.9938], ["Se", 0.4891, 0.6472, 0.1278], ["W", 0.6527, 0.1467, 0.0613], ["Se", 0.3196, 0.8136, 0.9939], ["Se", 0.3186, 0.8143, 0.1267], ["W", 0.8197, 0.4807, 0.0607], ["Se", 0.4867, 0.148, 0.9938], ["Se", 0.4862, 0.1471, 0.1288], ["W", 0.9869, 0.813, 0.0607], ["Se", 0.6528, 0.4789, 0.9935], ["Se", 0.654, 0.4807, 0.1286], ["W", 0.9862, 0.3128, 0.0611], ["Se", 0.6532, 0.9805, 0.9937], ["Se", 0.6547, 0.9806, 0.1288], ["O", 0.3348, 0.7695, 0.7902], ["O", 0.3579, 0.1662, 0.6911], ["O", 0.1445, 0.0475, 0.4831], ["O", 0.5925, 0.3022, 0.6721], ["O", 0.6071, 0.7254, 0.5389], ["Ta", 0.7558, 0.1, 0.5345], ["Ta", 0.258, 0.3134, 0.3287], ["Ta", 0.5801, 0.6355, 0.4721], ["O", 0.7793, 0.0523, 0.4578], ["O", 0.0987, 0.9484, 0.7064], ["N", 0.2243, 0.6847, 0.3325], ["Ta", 0.1732, 0.1371, 0.6821], ["O", 0.42, 0.4264, 0.3077], ["O", 0.277, 0.9371, 0.4758], ["O", 0.7519, 0.2559, 0.5195], ["Ta", 0.9485, 0.3789, 0.6473], ["O", 0.7026, 0.6447, 0.419], ["O", 0.4716, 0.4338, 0.8883], ["Ta", 0.813, 0.063, 0.664], ["O", 0.8935, 0.6782, 0.3386], ["O", 0.0235, 0.895, 0.5608], ["O", 0.5772, 0.7988, 0.7529], ["O", 0.4256, 0.6833, 0.6474], ["Ta", 0.209, 0.3536, 0.4608], ["O", 0.2191, 0.1521, 0.2891], ["O", 0.8986, 0.4772, 0.692], ["O", 0.9821, 0.6754, 0.7879], ["O", 0.3783, 0.2421, 0.79], ["O", 0.3727, 0.9305, 0.2711], ["O", 0.2465, 0.3299, 0.6638], ["O", 0.4063, 0.4929, 0.4646], ["N", 0.8751, 0.0739, 0.3373], ["O", 0.4859, 0.174, 0.4217], ["O", 0.3205, 0.5529, 0.8628], ["Ta", 0.4451, 0.1872, 0.6174], ["Ta", 0.5213, 0.2403, 0.7497], ["O", 0.3578, 0.6905, 0.234], ["O", 0.118, 0.8423, 0.2721], ["O", 0.8569, 0.0702, 0.801], ["Ta", 0.6338, 0.6128, 0.5929], ["Ta", 0.4301, 0.8184, 0.3079], ["Ta", 0.6127, 0.2418, 0.3578], ["O", 0.6888, 0.7563, 0.6428], ["Ta", 0.8761, 0.4858, 0.8192], ["O", 0.2602, 0.1307, 0.5981], ["O", 0.1329, 0.4831, 0.6447], ["O", 0.4732, 0.6852, 0.3285], ["O", 0.0641, 0.555, 0.8516], ["O", 0.9853, 0.5262, 0.2673], ["O", 0.791, 0.4845, 0.8767], ["O", 0.8318, 0.5041, 0.4772], ["O", 0.4642, 0.1753, 0.3123], ["O", 0.5619, 0.9985, 0.5027], ["O", 0.8437, 0.9435, 0.7029], ["O", 0.8846, 0.3191, 0.812], ["N", 0.2276, 0.972, 0.3688], ["O", 0.0158, 0.5991, 0.3927], ["O", 0.7005, 0.4216, 0.3795], ["O", 0.0462, 0.206, 0.4326], ["Ta", 0.8369, 0.5967, 0.409], ["Ta", 0.3102, 0.5004, 0.6288], ["O", 0.1064, 0.2435, 0.8412], ["O", 0.2944, 0.7065, 0.4439], ["N", 0.7414, 0.5302, 0.6129], ["O", 0.1028, 0.693, 0.528], ["Ta", 0.1609, 0.5581, 0.3938], ["Ta", 0.0935, 0.8479, 0.501], ["O", 0.9192, 0.0799, 0.5357], ["N", 0.1299, 0.4667, 0.4723], ["O", 0.4684, 0.9152, 0.374], ["Ta", 0.2214, 0.5845, 0.8176], ["N", 0.9792, 0.3619, 0.3638], ["O", 0.8829, 0.2033, 0.2361], ["Ta", 0.7489, 0.4265, 0.5437], ["Ta", 0.9335, 0.3453, 0.2879], ["O", 0.627, 0.9872, 0.6857], ["Ta", 0.6986, 0.7523, 0.7221], ["Ta", 0.2968, 0.0846, 0.4285], ["N", 0.5182, 0.0794, 0.7675], ["N", 0.9115, 0.2278, 0.7035], ["O", 0.7479, 0.2808, 0.3016], ["O", 0.142, 0.3667, 0.2807], ["Ta", 0.4774, 0.9013, 0.7472], ["Ta", 0.7981, 0.0221, 0.2656], ["O", 0.1419, 0.4384, 0.7682], ["O", 0.6063, 0.9231, 0.2738], ["O", 0.0257, 0.0967, 0.6304], ["O", 0.3716, 0.8596, 0.6847], ["Ta", 0.5868, 0.9569, 0.4342], ["O", 0.1223, 0.1759, 0.748], ["Ta", 0.9844, 0.8283, 0.7626], ["O", 0.6523, 0.5414, 0.5195], ["O", 0.9638, 0.7696, 0.4493], ["Ta", 0.2045, 0.1571, 0.8253], ["O", 0.2374, 0.4416, 0.3812], ["O", 0.5788, 0.7904, 0.4389], ["Ta", 0.0542, 0.6843, 0.3117], ["O", 0.6641, 0.9644, 0.5912], ["Ta", 0.4764, 0.8714, 0.6211], ["O", 0.605, 0.5587, 0.715], ["O", 0.6907, 0.1415, 0.3924], ["O", 0.4623, 0.4728, 0.609], ["O", 0.2881, 0.1731, 0.8914], ["O", 0.2842, 0.5318, 0.5578], ["O", 0.1941, 0.2721, 0.5288], ["O", 0.093, 0.9688, 0.8161], ["O", 0.5588, 0.2916, 0.5612], ["Ta", 0.7427, 0.5061, 0.6946], ["Ta", 0.232, 0.6414, 0.5134], ["Ta", 0.9869, 0.2495, 0.7831], ["O", 0.3685, 0.7878, 0.5612], ["O", 0.2797, 0.2455, 0.403], ["O", 0.862, 0.9277, 0.2363], ["Ta", 0.0803, 0.0884, 0.5549], ["O", 0.8991, 0.4419, 0.5845], ["Ta", 0.2748, 0.0178, 0.2972], ["N", 0.699, 0.4017, 0.7667], ["O", 0.8161, 0.8044, 0.7869], ["O", 0.8576, 0.7011, 0.7044], ["O", 0.4627, 0.0379, 0.6093], ["Ta", 0.8919, 0.1799, 0.3948], ["O", 0.8519, 0.2021, 0.6042], ["H", 0.1911, 0.4196, 0.2494], ["H", 0.3304, 0.7337, 0.2063], ["H", 0.4235, 0.6733, 0.2157], ["H", 0.4732, 0.6014, 0.3214], ["H", 0.84, 0.9789, 0.8058], ["H", 0.3679, 0.2656, 0.8965], ["H", 0.5596, 0.473, 0.8717], ["H", 0.4281, 0.4862, 0.8776]]}, "definitions": "The barrier for holes is the channel's valence edge less the insulator's, and that for electrons is the insulator's conduction edge less the channel's. By our own rule, the glass's valence edge passes over one filled level for every 20 anions, which in oxides usually puts it 0.2 to 0.7 eV under the highest, and with nitrogen can put it further. Its conduction edge passes over up to as many empty levels that are spread over fewer than ten atoms.", "run_times": ["r²SCAN and HSE06 on the channel in our DFT code, 2 runs (3 to 12 atoms): 24 to 45 s each on 16 vCPUs (AMD EPYC, Intel Xeon).", "melt, quench and vibrations of the glass with PET-MAD, 6 runs (98 atoms): 808 to 2,066 s each on 4 vCPUs (AMD EPYC, Intel Xeon).", "r²SCAN relaxation of the glass in our DFT code, 6 runs (98 atoms): 106 to 384 s each on 16 vCPUs (AMD EPYC).", "levels of the glass in our DFT code, once with HSE06 and twice with dielectric-dependent PBE0, 6 runs (98 atoms): 179 to 394 s each on 16 vCPUs (AMD EPYC).", "melt and quench of the film with PET-MAD, 16 runs (130 atoms): 721 to 2,483 s each on 4 vCPUs (AMD EPYC, Intel Xeon).", "relaxation of the sheet on the film with PET-MAD and D3, 16 runs (166 atoms): 182 to 641 s each on 4 vCPUs (AMD EPYC, Intel Xeon).", "r²SCAN+rVV10 relaxation of the stack in our DFT code, 16 runs (166 atoms): 84 to 147 s each on 16 vCPUs (AMD EPYC, Intel Xeon)."]}